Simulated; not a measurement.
{"formula": "Ba2SrCaSe4", "space_group": "P2/m", "property": "infrared spectrum", "method": {"name": "r²SCAN+rVV10, from the harmonic vibrations at Γ and the Born charges, with the response to a field in r²SCAN", "program": "dft", "known_error": "In our tests of r²SCAN on 200 measured infrared and Raman lines of 41 crystals, half of the frequencies were within 1.6% and nine in ten within 7%, soft ones worst, but no intensity was compared with a measurement."}, "notes": ["By symmetry, the optical modes are 4Ag + 2Bg, seen in Raman spectra alone; and 5Au + 10Bu, seen in infrared spectra alone.", "Only a few kinds of bond are examined in naming a mode's motion, so it may also stretch others.", "The lines are at their harmonic, transverse frequencies. Stability away from Γ wasn't calculated. Intensities are areas, averaged over directions and for a mole of the formula as it's written. A relative one has the largest as 100, and is null where symmetry forbids the line. Brackets give the direction of the field that is absorbed. Only the main shares of the kinetic energy are given.", "The remaining notes are on the crystal's structure and ground state.", "The gap in r²SCAN+rVV10 is typically 20 to 30% too narrow, by our tests."], "caution": "Some of these results are doubtful; see the notes after them.", "values": {"infrared_active_lines": 15, "strongest_line_cm-1": 123, "its_intensity_km_per_mol": 298, "total_intensity_km_per_mol": 1769, "highest_polar_longitudinal_frequency_cm-1": 218, "lines": [{"frequency_cm-1": 60, "symmetry": "Bu (⊥ b)", "relative_intensity": 0, "raman_active": false, "kinetic_energy": "Ba 54%, Se 36%"}, {"frequency_cm-1": 61, "symmetry": "Au (∥ b)", "relative_intensity": 0, "raman_active": false, "kinetic_energy": "Ba 57%, Se 36%"}, {"frequency_cm-1": 87, "symmetry": "Bu (⊥ b)", "relative_intensity": 0, "raman_active": false, "kinetic_energy": "Ba 73%"}, {"frequency_cm-1": 92, "symmetry": "Au (∥ b)", "relative_intensity": 13, "raman_active": false, "kinetic_energy": "Ba 57%, Sr 24%"}, {"frequency_cm-1": 92, "symmetry": "Bu (⊥ b)", "relative_intensity": 16, "raman_active": false, "kinetic_energy": "Ba 57%, Se 20%, Sr 17%"}, {"frequency_cm-1": 97, "symmetry": "Au (∥ b)", "relative_intensity": 7, "raman_active": false, "kinetic_energy": "Ba 35%, Se 26%, Sr 23%"}, {"frequency_cm-1": 103, "symmetry": "Ag", "relative_intensity": null, "raman_active": true, "kinetic_energy": "Se 100%"}, {"frequency_cm-1": 104, "symmetry": "Bg", "relative_intensity": null, "raman_active": true, "kinetic_energy": "Se 100%"}, {"frequency_cm-1": 109, "symmetry": "Bu (⊥ b)", "relative_intensity": 36, "raman_active": false, "kinetic_energy": "Se 58%, Sr 23%"}, {"frequency_cm-1": 122, "symmetry": "Bg", "relative_intensity": null, "raman_active": true, "kinetic_energy": "Se 100%", "motion": "stretches Sr–Se"}, {"frequency_cm-1": 123, "symmetry": "Bu (⊥ b)", "relative_intensity": 100, "raman_active": false, "kinetic_energy": "Ba 41%, Se 36%, Sr 15%"}, {"frequency_cm-1": 123, "symmetry": "Ag", "relative_intensity": null, "raman_active": true, "kinetic_energy": "Se 100%", "motion": "stretches Sr–Se"}, {"frequency_cm-1": 130, "symmetry": "Bu (⊥ b)", "relative_intensity": 77, "raman_active": false, "kinetic_energy": "Ba 40%, Se 37%", "motion": "stretches Ca–Se"}, {"frequency_cm-1": 140, "symmetry": "Au (∥ b)", "relative_intensity": 82, "raman_active": false, "kinetic_energy": "Ca 70%, Se 25%", "motion": "stretches Ca–Se"}, {"frequency_cm-1": 142, "symmetry": "Au (∥ b)", "relative_intensity": 97, "raman_active": false, "kinetic_energy": "Se 56%, Sr 33%", "motion": "stretches Sr–Se"}, {"frequency_cm-1": 142, "symmetry": "Ag", "relative_intensity": null, "raman_active": true, "kinetic_energy": "Se 100%"}, {"frequency_cm-1": 142, "symmetry": "Bu (⊥ b)", "relative_intensity": 63, "raman_active": false, "kinetic_energy": "Se 47%, Sr 36%", "motion": "stretches Sr–Se"}, {"frequency_cm-1": 148, "symmetry": "Bu (⊥ b)", "relative_intensity": 29, "raman_active": false, "kinetic_energy": "Se 59%, Sr 25%", "motion": "stretches Sr–Se"}, {"frequency_cm-1": 153, "symmetry": "Ag", "relative_intensity": null, "raman_active": true, "kinetic_energy": "Se 100%", "motion": "stretches Sr–Se"}, {"frequency_cm-1": 174, "symmetry": "Bu (⊥ b)", "relative_intensity": 33, "raman_active": false, "kinetic_energy": "Ca 60%, Sr 23%", "motion": "stretches Ca–Se"}, {"frequency_cm-1": 188, "symmetry": "Bu (⊥ b)", "relative_intensity": 40, "raman_active": false, "kinetic_energy": "Ca 77%", "motion": "stretches Ca–Se"}]}, "structure": {"cell": {"a": 7.763, "b": 4.484, "c": 7.786, "beta": 109.41}, "sites": [["Ba", "1a", 0, 0, 0], ["Ba", "1e", 0.5, 0.5, 0], ["Sr", "1f", 0, 0.5, 0.5], ["Ca", "1g", 0.5, 0, 0.5], ["Se", "2m", 0.2496, 0, 0.7316], ["Se", "2n", 0.2628, 0.5, 0.2718]], "relaxed_in": "r²SCAN+rVV10", "starting_structure": "a calculated one from the Alexandria database"}, "ground_state": {"method": "r²SCAN+rVV10", "program": "dft", "energy_above_hull_meV_per_atom": 31, "magnetic_order": "none"}, "notes_on_the_results": {"notes": ["The second strongest line, at 142 cm⁻¹, is 97% as strong as the strongest, so a small error could make them change places.", "The Born charges, as means over directions and each element's atoms, are 2.56 for Ba, 2.34 for Sr, 2.38 for Ca and −2.46 for Se."]}, "run_times": {"this_property": ["r²SCAN+rVV10 finite-difference Γ-point phonons with their ground state (8 atoms, 54 k-points): 91 s on 16 vCPUs (Intel Xeon).", "r²SCAN DFPT permittivity and Born charges with their ground state (8 atoms, 54 k-points, further k-points of its own for the field's response): 34 s on 16 vCPUs (Intel Xeon).", "Together these used 33 vCPU-minutes."]}}